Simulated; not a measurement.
{"formula": "PdCuSn4", "space_group": "I4/mcm", "property": "electric field gradients and quadrupole couplings", "method": {"name": "r²SCAN", "program": "our DFT code", "known_error": "In our tests on 74 crystals, 83 quadrupole couplings of various elements lay typically 10% from the measured ones, and within 25% four times in five, though small ones can be far off."}, "notes": ["The gradients are for atoms at rest. Vzz is the tensor's principal value of largest size. A coupling is the size of eQVzz/h, for the isotope's tabulated quadrupole moment Q (Stone, IAEA, INDC(NDS)-0833, 2021).", "Spin–orbit coupling is left out, which can move the gradients at and beside Sn. In our tests it moved some heavy elements' by next to nothing, and Bi's in Bi₂Se₃ by over half.", "The gradient at Pd is what is left of large parts that cancel. In our repeats of gradients over 0.3 × 10²¹ V/m² that passed our other checks, our DFT code's and VASP's sizes differed by over a quarter at 3 of 36 sites of Pd and 12 of 55 of Pt.", "The remaining notes are on the crystal's structure and ground state.", "r²SCAN puts grey tin, the reference for Sn, about 0.1 eV per atom too far below white tin, the metal (against the real difference in Mehl et al., arXiv:2010.07168). So a metal's formation energy can be about 0.1 eV too high for each Sn atom, as our fit to measured intermetallics also finds, with a wide scatter. That changes its energy above the hull only where elemental Sn is a competing phase."], "caution": "Some of these results are doubtful; see the notes after them.", "structure": {"cell": {"a": 6.61, "c": 11.683}, "sites": [["Pd", "4a", 0, 0, 0.25], ["Cu", "4c", 0, 0, 0], ["Sn", "16l", 0.1616, 0.6616, 0.1296]], "relaxed_in": "r²SCAN", "starting_structure": "a calculated one from the Alexandria database"}, "values": {"sites": {"Pd": {"Vzz_1e21_V_per_m2": -0.89, "asymmetry": 0.0, "isotope": "105Pd", "quadrupole_coupling_size_MHz": 14.2, "highest_NQR_line_MHz": 4.26}, "Cu": {"Vzz_1e21_V_per_m2": -1.78, "asymmetry": 0.0, "Vzz_axis": "along c (towards a neighbouring Pd)", "isotope": "63Cu", "quadrupole_coupling_size_MHz": 9.46, "highest_NQR_line_MHz": 4.73}, "Sn": {"Vzz_1e21_V_per_m2": -2.68, "asymmetry": 0.93}}}, "ground_state": {"method": "r²SCAN", "program": "our DFT code", "energy_above_hull_meV_per_atom": 125, "magnetic_order": "none"}, "notes_on_the_results": {"notes": ["By Löwdin's projections, Cu's d orbitals hold 9.77 electrons, and dxy + dx²−y² − (dxz + dyz)/2 − dz² is −0.01, with z along the axis of Vzz. These counts move charge from anions to cations, so they compare only between sites with like neighbours, and to about 0.03 electron. A positive imbalance makes Vzz more positive, but uneven p orbitals, which aren't counted, often outweigh it.", "At Pd and Sn, a coarser mesh of k-points may change the gradient by up to a quarter, or by 0.04 × 10²¹ V/m² where it is small.", "Where the asymmetry is near 1, Vzz's sign and axis say little."]}, "run_times": {"this_property": ["Our DFT code, r²SCAN single point with electric field gradients (12 atoms, 800 k-points): 24 s on 16 vCPUs (Intel Xeon).", "Our DFT code, r²SCAN single point with electric field gradients (12 atoms, 432 k-points): 54 s on 4 vCPUs (Intel Xeon).", "Our DFT code, r²SCAN single point (12 atoms, 432 k-points): 59 s on 4 vCPUs (Intel Xeon).", "Together these used 14 vCPU-minutes."]}}